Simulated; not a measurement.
{"formula": "CuNi2TeO6", "space_group": "P1", "property": "phonon spectrum", "method": {"name": "harmonic phonons by finite displacements in r²SCAN+U", "program": "The DFT code for the forces and phonopy 4.13 for the dynamical matrices, with our own scripts for the force constants, their interpolation and the sums", "known_error": "In our tests of r²SCAN on magnetic insulators, mostly with a U, the highest optical frequency at Γ, without any longitudinal shift, was typically 1% from the measured one and at worst 35% (17 crystals), and the entropy, which lacks the spins' part, up to 22% too low (4). Those tests had phonopy's usual interpolation, and not this one, which hasn't been tested against measurement. It's least sure for the softest sound waves, which it can make too stiff or too soft, and so for the displacements, above all in layers, chains or molecules."}, "notes": ["The force constants are from frozen waves at 8 distinct wavevectors, on a superlattice that is at least 10 Å across.", "The LO–TO splitting is from Born charges and ε∞ found by perturbation theory with PBEsol+U, on the crystal as relaxed in PBEsol+U, with a U of 7 eV on Cu and 6.2 eV on Ni, so the longitudinal modes and the highest frequency are less sure than the rest.", "The optical frequencies at Γ are without the shift of the longitudinal modes.", "The sums over the modes are given whether or not the crystal survives to each temperature, and leave out anharmonicity, thermal expansion and the spins' part.", "The forces are those of its calculated ferrimagnetic order at 0 K.", "An instability between the calculated wavevectors could be missed, as could a weak one to a uniform strain.", "The Debye temperature is that of a Debye spectrum with the same mean frequency, and can lie far from the usual one, which rests on the sound waves.", "Wavevectors q are in the reciprocal axes of the conventional cell.", "The values leave out spin–orbit coupling.", "The remaining notes are on the crystal's structure and ground state.", "r²SCAN binds monovalent Cu in oxides too weakly against divalent Cu and the metal, by about 0.1 eV for each Cu atom in our test against measurement. So it makes Cu₂O unstable against CuO and Cu, though the real one is stable.", "r²SCAN+U can choose the wrong magnetic order, or give one to a crystal that really has none."], "caution": "The crystal's structure or ground state is in some doubt; see the notes after the results.", "values": {"has_imaginary_modes": false, "highest_frequency_cm-1": 719, "optical_frequencies_at_gamma_cm-1": [144, 168, 196, 202, 214, 227, 256, 261, 275, 294, 308, 331, 353, 371, 403, 410, 446, 455, 478, 484, 519, 539, 585, 607, 625, 648, 689], "highest_longitudinal_frequency_at_gamma_cm-1": 719, "frequencies_at_zone_boundary_cm-1": {"q = (0, 0, 1/2)": [89, 94, 129, 147, 157, 175, 187, 214, 242, 243, 269, 278, 298, 310, 331, 363, 376, 396, 424, 434, 473, 490, 502, 547, 569, 594, 601, 633, 665, 703], "q = (0, 1/2, 0)": [98, 115, 144, 157, 160, 182, 185, 198, 199, 230, 271, 275, 306, 317, 334, 348, 371, 390, 430, 446, 468, 474, 505, 541, 563, 595, 623, 627, 657, 702], "q = (0, 1/2, 1/2)": [102, 107, 116, 147, 162, 176, 198, 208, 231, 242, 250, 280, 283, 303, 336, 351, 382, 404, 423, 440, 464, 487, 499, 552, 577, 580, 610, 638, 655, 700], "q = (1/2, 1/2, 0)": [103, 108, 116, 143, 161, 177, 189, 216, 230, 243, 251, 271, 287, 301, 335, 356, 360, 395, 417, 451, 471, 479, 491, 552, 560, 588, 607, 641, 666, 702], "q = (1/2, 0, 0)": [104, 116, 121, 139, 157, 163, 210, 219, 236, 245, 256, 271, 280, 303, 334, 348, 379, 395, 409, 457, 467, 485, 493, 559, 563, 592, 606, 651, 657, 692], "q = (1/2, 1/2, 1/2)": [107, 125, 134, 150, 151, 172, 183, 207, 214, 235, 260, 274, 294, 305, 329, 360, 375, 387, 426, 461, 476, 497, 498, 543, 576, 600, 609, 638, 647, 698], "q = (1/2, 0, 1/2)": [113, 127, 135, 149, 156, 160, 182, 210, 212, 233, 252, 281, 294, 310, 338, 351, 381, 394, 415, 470, 481, 488, 502, 532, 556, 606, 614, 640, 652, 694]}, "dispersion_cm-1": {"(ζ, 0, 0)": {"ζ = 0": [0, 0, 0, 144, 174, 197, 202, 220, 227, 258, 264, 278, 294, 310, 338, 353, 372, 406, 422, 449, 460, 479, 512, 539, 565, 586, 608, 648, 664, 692], "ζ = 1/4*": [59, 68, 119, 137, 162, 183, 197, 212, 233, 258, 263, 278, 287, 305, 337, 350, 383, 392, 415, 456, 465, 480, 502, 545, 569, 590, 606, 650, 660, 692], "ζ = 1/2": [104, 116, 121, 139, 157, 163, 210, 219, 236, 245, 256, 271, 280, 303, 334, 348, 379, 395, 409, 457, 467, 485, 493, 559, 563, 592, 606, 651, 657, 692]}, "(0, ζ, 0)": {"ζ = 0": [0, 0, 0, 145, 180, 196, 202, 215, 227, 258, 261, 287, 299, 310, 331, 353, 376, 404, 430, 450, 460, 479, 508, 530, 561, 585, 608, 625, 659, 716], "ζ = 1/4*": [66, 75, 115, 148, 166, 179, 192, 211, 217, 251, 270, 281, 300, 314, 334, 346, 379, 391, 434, 445, 465, 476, 505, 537, 562, 595, 610, 625, 658, 709], "ζ = 1/2": [98, 115, 144, 157, 160, 182, 185, 198, 199, 230, 271, 275, 306, 317, 334, 348, 371, 390, 430, 446, 468, 474, 505, 541, 563, 595, 623, 627, 657, 702]}, "(0, 0, ζ)": {"ζ = 0": [0, 0, 0, 145, 177, 196, 207, 216, 227, 258, 264, 290, 297, 309, 332, 362, 372, 403, 414, 454, 462, 484, 500, 529, 556, 588, 622, 639, 664, 702], "ζ = 1/4*": [53, 56, 110, 147, 160, 179, 196, 213, 233, 257, 270, 286, 294, 316, 327, 361, 376, 398, 420, 443, 470, 488, 501, 538, 556, 592, 614, 636, 665, 703], "ζ = 1/2": [89, 94, 129, 147, 157, 175, 187, 214, 242, 243, 269, 278, 298, 310, 331, 363, 376, 396, 424, 434, 473, 490, 502, 547, 569, 594, 601, 633, 665, 703]}}, "density_of_states": {"bin_width_cm-1": 40, "percent_of_modes": [0, 1, 5, 9, 8, 7, 8, 8, 6, 7, 4, 7, 6, 4, 5, 6, 5, 3]}, "mean_frequency_cm-1": 363, "mean_frequency_by_element_cm-1": {"Cu": 187, "Ni": 226, "Te": 251, "O": 457}, "debye_temperature_of_the_mean_frequency_K": 697, "widest_gap_cm-1": 13, "branch_groups": [{"branches": 14, "range_cm-1": [0, 318], "kinetic_energy_percent": {"Ni": 39, "O": 25, "Cu": 20, "Te": 16}}, {"branches": 15, "range_cm-1": [325, 676], "kinetic_energy_percent": {"O": 91}}, {"branches": 1, "range_cm-1": [689, 719], "kinetic_energy_percent": {"O": 92}}], "zero_point_energy_meV_per_atom": 67.6, "vibrational_free_energy_meV_per_atom": {"50 K": 67, "100 K": 66, "200 K": 59, "298 K": 44, "600 K": -38, "1000 K": -202}, "vibrational_entropy_J_per_K_mol_atoms": {"50 K": 0.8, "100 K": 3.8, "200 K": 11.2, "298 K": 18.0, "600 K": 33.0, "1000 K": 45.1}, "isochoric_heat_capacity_J_per_K_mol_atoms": {"50 K": 2.1, "100 K": 7.0, "200 K": 14.8, "298 K": 19.0, "600 K": 23.1, "1000 K": 24.3}, "isochoric_specific_heat_at_298_K_J_per_g_K": 0.469, "mean_on_site_force_constant_N_per_m": {"Cu": 155, "Ni": 207, "Te": 666, "O": 218}, "rms_displacement_along_one_axis_at_298_K_Å": {"Cu": 0.073, "Ni": 0.068, "Te": 0.054, "O": 0.074}, "rms_displacement_along_one_axis_at_0_K_Å": {"Cu": 0.04, "Ni": 0.039, "Te": 0.028, "O": 0.053}, "rms_displacement_by_axis_at_298_K_Å": {"Cu": {"a": 0.069, "b": 0.069, "c": 0.07}, "Ni": {"a": 0.065, "b": 0.065, "c": 0.067}, "Te": {"a": 0.053, "b": 0.054, "c": 0.054}, "O": {"a": 0.072, "b": 0.071, "c": 0.074}}}, "structure": {"cell": {"a": 5.018, "b": 5.156, "c": 5.375, "alpha": 63.18, "beta": 89.52, "gamma": 61.64}, "sites": [["Cu", "1a", 0, 0, 0], ["Ni", "1a", 0.2069, 0.5831, 0.6081], ["Ni", "1a", 0.7246, 0.5607, 0.1343], ["Te", "1a", 0.5148, 0.9733, 0.5324], ["O", "1a", 0.1352, 0.08, 0.3154], ["O", "1a", 0.3012, 0.0914, 0.8074], ["O", "1a", 0.4399, 0.4219, 0.3402], ["O", "1a", 0.5932, 0.5196, 0.794], ["O", "1a", 0.7918, 0.803, 0.3159], ["O", "1a", 0.9039, 0.7929, 0.811]], "relaxed_in": "r²SCAN+U (U = 2.4 eV on Ni)", "starting_structure": "a calculated one from the Alexandria database"}, "ground_state": {"method": "r²SCAN+U", "program": "dft", "energy_above_hull_meV_per_atom": 31, "magnetic_order": "ferrimagnetic", "kind_of_order_is_decided_in_this_method": false}, "notes_on_the_results": {"notes": ["For the interpolation, each force constant, apart from the dipoles' part, which is summed by Ewald's method, is shared among its pair's periodic images, with weights that fall as the seventh power of their distance, and the shares are then adjusted to meet Born and Huang's conditions of rotational invariance and zero stress. That leaves the modes at the superlattice's own wavevectors as they were calculated.", "The zone's boundary is listed only where a wave doubles the cell. The softest mode there has 45% of its kinetic energy on Te, 30% on Ni and 23% on O.", "The dispersion's lines are in the reciprocal axes of the conventional cell, and run from Γ up to the wave that doubles the primitive cell. A point with * is interpolated, which is least sure for the lowest branches, and can make a real mode imaginary, or an imaginary one real. At ζ = 0 the longitudinal modes have their shift for that direction.", "The remaining notes are on the crystal's structure and ground state.", "The magnetic order is undecided, since the lowest states are too close to rank with confidence.", "The gap depends on the order: in r²SCAN+U and on the same k-points, another state, with opposed spins and no net moment, has a gap that is 0.12 eV wider.", "The crystal has moments on Cu, which has no U, and in our tests on such compounds the gap in r²SCAN+U was typically a third of HSE06's."]}, "run_times": {"this_property": ["r²SCAN+U single point, 280 runs (spin-polarised): from 20 s (10 atoms, 8×8×8 k-mesh) to 4.0 min (20 atoms, 256 k-points) on 16 vCPUs, summing to 8.9 h.", "PBEsol+U single point, 4 runs (10 atoms, spin-polarised): from 9 s (48 k-points, light settings) to 22 s (80 k-points) on 4 vCPUs, summing to 58 s.", "PBEsol+U single point (10 atoms, 392 k-points, spin-polarised): 20 s on 16 vCPUs (AMD EPYC).", "PBEsol+U search for the lowest filling of the orbitals, 2 runs (10 atoms, 3×3×3 k-mesh, spin-polarised, light settings): 11 to 16 s each on 4 vCPUs (Intel Xeon).", "PBEsol+U relaxation (10 atoms, 80 k-points, spin-polarised, 6 steps): 15 s on 16 vCPUs (AMD EPYC).", "PBEsol+U single point with band energies, 3 runs (10 atoms, 392 k-points, spin-polarised): from 17 s (bands at 15 k-points) to 30 s (bands at 263 k-points) on 16 vCPUs (AMD EPYC), summing to 70 s.", "PBEsol+U DFPT permittivity and Born charges with their ground state (10 atoms, 6×6×6 k-mesh, further k-points of its own for the field's response, spin-polarised): 2.7 min on 16 vCPUs (Intel Xeon).", "phonopy, phonon spectrum and thermal properties from given force constants (10 atoms): 6 s on 4 vCPUs (AMD EPYC).", "phonopy, phonon spectrum and thermal properties from given force constants (10 atoms): 38 s on 1 vCPU (Intel Xeon).", "phonopy, phonon density of states from given force constants (10 atoms): 17 s on 1 vCPU (Intel Xeon).", "phonopy, phonon dispersion from given force constants (10 atoms): 1 s on 1 vCPU (Intel Xeon).", "Together these used 143 vCPU-hours."]}}